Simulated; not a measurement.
{"formula": "ScCrO3", "space_group": "Pnma", "property": "phonon spectrum", "method": {"name": "harmonic phonons by finite displacements in r²SCAN+U", "program": "The DFT code for the forces and phonopy 4.13 for the interpolation, with our own scripts for the force constants and sums", "known_error": "In our tests of r²SCAN on magnetic insulators, mostly with a U, the highest optical frequency at Γ, without any longitudinal shift, was typically 1% from the measured one and at worst 35% (17 crystals), and the entropy, which lacks the spins' part, up to 22% too low (4)."}, "notes": ["The force constants are from frozen waves at 9 distinct wavevectors, on a superlattice that is at least 14 Å across.", "The LO–TO splitting is from Born charges and ε∞ found by perturbation theory with PBEsol+U, on the crystal as relaxed in PBEsol+U, with a U of 2.8 eV on Cr, so the longitudinal modes and the highest frequency are less sure than the rest.", "The optical frequencies at Γ are without the shift of the longitudinal modes.", "The sums over the modes are given whether or not the crystal survives to each temperature, and leave out anharmonicity, thermal expansion and the spins' part.", "An instability between the calculated wavevectors could be missed, as could a weak one to a uniform strain.", "The Debye temperature is that of a Debye spectrum with the same mean frequency, and can lie far from the usual one, which rests on the sound waves.", "The dispersion's lines are in the reciprocal axes of the conventional cell, and run from Γ up to the wave that doubles the primitive cell. A point with * is interpolated, which is least sure for the lowest branches, and can make a real mode imaginary. At ζ = 0 the longitudinal modes have their shift for that direction.", "Wavevectors q are in the reciprocal axes of the conventional cell.", "The remaining notes are on the crystal's structure and ground state.", "In our tests on oxides, the gap in r²SCAN with a U missed measured ones by 0.5 eV on average, and was about as often too wide as too narrow.", "r²SCAN+U can choose the wrong magnetic order, or give one to a crystal that really has none."], "values": {"has_imaginary_modes": false, "highest_frequency_cm-1": 756, "optical_frequencies_at_gamma_cm-1": [98, 143, 154, 164, 187, 197, 198, 214, 218, 221, 234, 234, 249, 268, 276, 293, 300, 310, 334, 336, 340, 352, 354, 356, 366, 378, 383, 391, 399, 412, 427, 437, 447, 466, 466, 476, 490, 495, 510, 518, 521, 525, 527, 533, 546, 566, 574, 582, 586, 589, 594, 603, 607, 622, 654, 707, 714], "highest_longitudinal_frequency_at_gamma_cm-1": 756, "frequencies_at_zone_boundary_cm-1": {"q = (0, 0, 1/2)": [90, 90, 146, 146, 151, 151, 172, 172, 195, 195, 211, 211, 253, 253, 263, 263, 267, 267, 269, 269, 290, 290, 348, 348, 349, 349, 364, 364, 375, 375, 394, 394, 421, 421, 447, 447, 449, 449, 478, 478, 491, 491, 516, 516, 525, 525, 553, 553, 577, 577, 587, 587, 604, 604, 626, 626, 703, 703, 735, 735], "q = (0, 1/2, 0)": [91, 91, 106, 106, 128, 128, 187, 187, 191, 191, 192, 192, 243, 243, 254, 254, 296, 296, 300, 300, 305, 305, 307, 307, 341, 341, 382, 382, 391, 391, 407, 407, 415, 415, 443, 443, 461, 461, 490, 490, 515, 515, 516, 516, 540, 540, 568, 568, 573, 573, 577, 577, 603, 603, 609, 609, 670, 670, 712, 712], "q = (1/2, 0, 1/2)": [97, 97, 154, 154, 161, 161, 182, 182, 203, 203, 210, 210, 232, 232, 247, 247, 250, 250, 271, 271, 301, 301, 302, 302, 309, 309, 368, 368, 419, 419, 430, 430, 438, 438, 447, 447, 458, 458, 478, 478, 491, 491, 518, 518, 534, 534, 554, 554, 578, 578, 582, 582, 585, 585, 624, 624, 685, 685, 715, 715], "q = (1/2, 1/2, 0)": [110, 110, 110, 110, 172, 172, 172, 172, 212, 212, 212, 212, 248, 248, 248, 248, 287, 287, 287, 287, 314, 314, 314, 314, 347, 347, 347, 347, 403, 403, 403, 403, 412, 412, 412, 412, 478, 478, 478, 478, 507, 507, 507, 507, 546, 546, 546, 546, 586, 586, 586, 586, 601, 601, 601, 601, 722, 722, 722, 722], "q = (1/2, 0, 0)": [114, 114, 139, 139, 143, 143, 170, 170, 191, 191, 220, 220, 256, 256, 258, 258, 276, 276, 285, 285, 296, 296, 322, 322, 336, 336, 361, 361, 394, 394, 404, 404, 417, 417, 450, 450, 450, 450, 476, 476, 512, 512, 517, 517, 527, 527, 554, 554, 581, 581, 593, 593, 594, 594, 611, 611, 693, 693, 747, 747], "q = (0, 1/2, 1/2)": [138, 138, 139, 139, 157, 157, 184, 184, 194, 194, 203, 203, 229, 229, 236, 236, 274, 274, 290, 290, 318, 318, 319, 319, 326, 326, 372, 372, 382, 382, 396, 396, 422, 422, 429, 429, 463, 463, 481, 481, 504, 504, 505, 505, 538, 538, 551, 551, 578, 578, 584, 584, 600, 600, 625, 625, 715, 715, 724, 724], "q = (1/2, 1/2, 1/2)": [152, 152, 152, 152, 164, 164, 164, 164, 216, 216, 216, 216, 226, 226, 226, 226, 252, 252, 252, 252, 296, 296, 296, 296, 357, 357, 357, 357, 415, 415, 415, 415, 439, 439, 439, 439, 471, 471, 471, 471, 502, 502, 502, 502, 550, 550, 550, 550, 581, 581, 581, 581, 600, 600, 600, 600, 704, 704, 704, 704]}, "dispersion_cm-1": {"(ζ, 0, 0)": {"ζ = 0": [0, 0, 0, 98, 143, 154, 164, 194, 197, 198, 214, 218, 221, 234, 235, 249, 276, 291, 298, 300, 310, 334, 336, 340, 352, 354, 356, 366, 378, 383, 391, 412, 418, 427, 447, 465, 466, 466, 476, 490, 495, 510, 518, 521, 527, 533, 546, 546, 566, 574, 586, 589, 594, 595, 607, 622, 654, 707, 714, 756], "ζ = 1/4*": [73, 76, 111, 136, 147, 151, 174, 176, 189, 191, 213, 216, 220, 226, 256, 256, 275, 278, 280, 302, 309, 324, 324, 328, 346, 354, 365, 378, 378, 386, 404, 405, 411, 422, 446, 452, 459, 461, 469, 487, 506, 516, 518, 518, 528, 528, 548, 559, 563, 578, 592, 593, 594, 595, 609, 614, 668, 705, 727, 755], "ζ = 1/2": [114, 114, 139, 139, 143, 143, 170, 170, 191, 191, 220, 220, 256, 256, 258, 258, 276, 276, 285, 285, 296, 296, 322, 322, 336, 336, 361, 361, 394, 394, 404, 404, 417, 417, 450, 450, 450, 450, 476, 476, 512, 512, 517, 517, 527, 527, 554, 554, 581, 581, 593, 593, 594, 594, 611, 611, 693, 693, 747, 747]}, "(0, ζ, 0)": {"ζ = 0": [0, 0, 0, 98, 154, 164, 175, 187, 197, 198, 214, 218, 221, 235, 249, 266, 268, 276, 293, 300, 310, 336, 340, 352, 352, 354, 356, 366, 378, 383, 393, 399, 412, 427, 437, 447, 466, 476, 490, 495, 510, 512, 518, 521, 525, 533, 546, 566, 574, 582, 586, 589, 594, 603, 607, 622, 654, 656, 707, 714], "ζ = 1/4*": [46, 54, 84, 109, 136, 150, 168, 181, 192, 201, 213, 215, 224, 235, 260, 269, 279, 283, 285, 293, 303, 325, 329, 330, 346, 347, 375, 378, 380, 397, 398, 398, 417, 419, 431, 451, 466, 474, 477, 497, 511, 515, 517, 522, 534, 541, 544, 567, 574, 578, 582, 588, 599, 600, 606, 618, 662, 663, 709, 713], "ζ = 1/2": [91, 91, 106, 106, 128, 128, 187, 187, 191, 191, 192, 192, 243, 243, 254, 254, 296, 296, 300, 300, 305, 305, 307, 307, 341, 341, 382, 382, 391, 391, 407, 407, 415, 415, 443, 443, 461, 461, 490, 490, 515, 515, 516, 516, 540, 540, 568, 568, 573, 573, 577, 577, 603, 603, 609, 609, 670, 670, 712, 712]}, "(0, 0, ζ)": {"ζ = 0": [0, 0, 0, 98, 143, 154, 164, 187, 197, 198, 218, 219, 221, 234, 249, 268, 276, 293, 295, 300, 310, 334, 340, 340, 352, 354, 364, 366, 378, 383, 391, 399, 412, 427, 437, 447, 466, 466, 485, 490, 495, 510, 521, 525, 527, 533, 546, 566, 573, 582, 584, 586, 589, 594, 603, 607, 654, 707, 714, 742], "ζ = 1/4*": [64, 83, 100, 136, 144, 151, 172, 174, 191, 197, 210, 219, 221, 239, 244, 264, 265, 277, 293, 301, 303, 316, 337, 352, 354, 358, 363, 367, 372, 388, 391, 393, 413, 424, 435, 444, 460, 470, 471, 484, 490, 510, 516, 516, 522, 529, 546, 572, 576, 579, 581, 590, 594, 597, 614, 618, 678, 708, 721, 741], "ζ = 1/2": [90, 90, 146, 146, 151, 151, 172, 172, 195, 195, 211, 211, 253, 253, 263, 263, 267, 267, 269, 269, 290, 290, 348, 348, 349, 349, 364, 364, 375, 375, 394, 394, 421, 421, 447, 447, 449, 449, 478, 478, 491, 491, 516, 516, 525, 525, 553, 553, 577, 577, 587, 587, 604, 604, 626, 626, 703, 703, 735, 735]}}, "density_of_states": {"bin_width_cm-1": 40, "percent_of_modes": [0, 0, 3, 4, 8, 7, 7, 7, 6, 6, 8, 7, 8, 6, 10, 4, 0, 4, 2]}, "mean_frequency_cm-1": 395, "mean_frequency_by_element_cm-1": {"Sc": 261, "Cr": 332, "O": 460}, "debye_temperature_of_the_mean_frequency_K": 758, "widest_gap_cm-1": 28, "branch_groups": [{"branches": 56, "range_cm-1": [0, 626], "kinetic_energy_percent": {"O": 58, "Sc": 21, "Cr": 21}}, {"branches": 4, "range_cm-1": [654, 756], "kinetic_energy_percent": {"O": 89}}], "zero_point_energy_meV_per_atom": 73.4, "vibrational_free_energy_meV_per_atom": {"50 K": 73, "100 K": 73, "200 K": 67, "298 K": 54, "600 K": -19, "1000 K": -172}, "vibrational_entropy_J_per_K_mol_atoms": {"50 K": 0.5, "100 K": 2.6, "200 K": 9.2, "298 K": 15.6, "600 K": 30.2, "1000 K": 42.3}, "isochoric_heat_capacity_J_per_K_mol_atoms": {"50 K": 1.4, "100 K": 5.6, "200 K": 13.7, "298 K": 18.3, "600 K": 22.9, "1000 K": 24.2}, "isochoric_specific_heat_at_298_K_J_per_g_K": 0.63, "mean_on_site_force_constant_N_per_m": {"Sc": 220, "Cr": 395, "O": 224}, "rms_displacement_along_one_axis_at_298_K_Å": {"Sc": 0.068, "Cr": 0.053, "O": 0.074}, "rms_displacement_along_one_axis_at_0_K_Å": {"Sc": 0.042, "Cr": 0.035, "O": 0.053}, "rms_displacement_by_axis_at_298_K_Å": {"Sc": {"a": 0.059, "b": 0.078, "c": 0.067}, "Cr": {"a": 0.051, "b": 0.055, "c": 0.054}, "O": {"a": 0.069, "b": 0.08, "c": 0.072}}}, "structure": {"cell": {"a": 5.359, "b": 7.403, "c": 5.026}, "sites": [["Sc", "4c", 0.0718, 0.25, 0.4748], ["Cr", "4a", 0, 0, 0], ["O", "4c", 0.4395, 0.25, 0.6388], ["O", "8d", 0.1911, 0.5701, 0.6847]], "relaxed_in": "r²SCAN+U (U = 1 eV on Cr)", "starting_structure": "a calculated one from the Materials Project"}, "ground_state": {"method": "r²SCAN+U", "program": "dft", "energy_above_hull_meV_per_atom": 23, "magnetic_order": "antiferromagnetic"}, "notes_on_the_results": {"notes": ["The zone's boundary is listed only where a wave doubles the cell. The softest mode there has 54% of its kinetic energy on O, 26% on Sc and 20% on Cr, and moves the atoms mostly along b. O moves furthest.", "The forces are those of its calculated antiferromagnetic order at 0 K."]}, "run_times": {"this_property": ["r²SCAN+U single point, 111 runs (spin-polarised): from 15 s (20 atoms, 128 k-points) to 3.6 min (80 atoms, 32 k-points) on 16 vCPUs, summing to 2.4 h.", "PBEsol+U single point (20 atoms, 54 k-points, spin-polarised): 17 s on 4 vCPUs (AMD EPYC).", "PBEsol+U single point (20 atoms, 200 k-points, spin-polarised): 18 s on 16 vCPUs (AMD EPYC).", "PBEsol+U relaxation (20 atoms, 54 k-points, spin-polarised, 6 steps): 12 s on 16 vCPUs (AMD EPYC).", "PBEsol+U single point with band energies, 2 runs (20 atoms, 200 k-points, spin-polarised): 15 s (bands at 22 k-points) and 24 s (bands at 111 k-points) on 16 vCPUs (AMD EPYC).", "PBEsol+U DFPT permittivity and Born charges with their ground state (20 atoms, 72 k-points, 288-point k-mesh for the field's response in a reduced basis, spin-polarised): 4.3 min on 16 vCPUs (AMD EPYC).", "phonopy, phonon spectrum and thermal properties from given force constants (20 atoms): 5 s on 4 vCPUs (AMD EPYC).", "phonopy, phonon density of states from given force constants (20 atoms): 3 s on 4 vCPUs (AMD EPYC).", "phonopy, phonon dispersion from given force constants (20 atoms): 1 s on 4 vCPUs (AMD EPYC).", "Together these used 39 vCPU-hours."]}}